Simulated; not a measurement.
{"series": "Core levels after a step on α-cristobalite SiO₂(101) with 4.9 single silanols per nm²: M(C₅H₅)₂ binds at O–H and loses Cp as CpH", "what_changes": "the central atom M", "about": "These values are gathered from the members' own records, and the series may have further members that aren't given here. A pair of members is compared in the methods that have both. The methods disagree on it if two put it in opposite orders, each by more than any stated margin, and it's otherwise too close to tell if one is within that margin. Signs are counted likewise. A percentage is null where the mean size is within the margin. Agreement between methods doesn't show that they're right.", "quantities": [{"quantity": "C 1s binding energy from the clean face's vacuum level, in eV", "methods_and_checks": ["Plane-wave PAW DFT in VASP 6.6.1, as the difference of total energies with and without a core hole, corrected on a surface for the hole's periodic images. Each functional takes the same structure, which r²SCAN+rVV10 in our DFT code relaxed, mostly from a learned potential's proposal. Each element's binding energies are tied to one measured line, so the functionals' agreement on their size shows little, and it's their changes between members that test them. The runs have a frozen core, and on our test molecules r²SCAN's 2p shifts of Al, Si, P and S were on average 6 to 7% larger than all-electron PySCF's, by up to 0.6 eV, and some metals' were off by as large a share or more. A small shift whose initial- and final-state parts nearly cancel can be off by a larger one. A member with unlike atoms of an element gives the sort that its note names. Unless the quantity names an element, that atom can be of another element from one member to the next, as the one that binds comes first. Outside metals each face has its own zero, its vacuum level, so a change of binding energy between faces includes that of their potentials, and spectra wouldn't show it as it stands. Members can differ in their site and coverage, and their own records have the known errors."], "members": [{"member": "Mg", "note": "1s of C in C5H5Mg, bonded to H, 2 C and Mg; its sort is unchecked against measurements", "r²SCAN": 289.58, "HSE06": 289.64, "PBEsol": 289.68}, {"member": "Mn", "note": "1s of C in C5H5Mn, bonded to H, 2 C and Mn; its sort is unchecked against measurements", "r²SCAN": 289.71, "HSE06": 289.76, "PBEsol": 289.84}, {"member": "Ni", "note": "1s of C in C5H5Ni, bonded to H, 2 C and Ni; its sort is unchecked against measurements", "r²SCAN": 290.61, "HSE06": 290.63, "PBEsol": 290.74}, {"member": "Ru", "note": "1s of C in C5H5Ru, bonded to H, 2 C and Ru; its sort is unchecked against measurements", "r²SCAN": 290.62, "HSE06": 290.74, "PBEsol": 290.7}], "agreement": {"margin": 0.1, "all methods": {"on_each_member's_sign": {"agree": 4, "disagree": 0}, "on_each_pair's_order": {"agree": 5, "disagree": 0, "too_close_to_tell": 1}}, "HSE06 against r²SCAN": {"on_each_member's_sign": {"agree": 4, "disagree": 0}, "on_each_pair's_order": {"agree": 5, "disagree": 0, "too_close_to_tell": 1}, "mean_difference": 0.0625, "mean_absolute_difference_as_percent_of_the_mean_size": 0.0, "mean_absolute_difference_in_changes_between_members_as_percent_of_their_mean_size": 7.7}, "PBEsol against r²SCAN": {"on_each_member's_sign": {"agree": 4, "disagree": 0}, "on_each_pair's_order": {"agree": 5, "disagree": 0, "too_close_to_tell": 1}, "mean_difference": 0.11, "mean_absolute_difference_as_percent_of_the_mean_size": 0.0, "mean_absolute_difference_in_changes_between_members_as_percent_of_their_mean_size": 4.5}}}, {"quantity": "shift from the substrate's own line, of a surface atom that the species has changed, in eV", "methods_and_checks": ["Plane-wave PAW DFT in VASP 6.6.1, as the difference of total energies with and without a core hole, corrected on a surface for the hole's periodic images. Each functional takes the same structure, which r²SCAN+rVV10 in our DFT code relaxed, mostly from a learned potential's proposal. Each element's binding energies are tied to one measured line, so the functionals' agreement on their size shows little, and it's their changes between members that test them. The runs have a frozen core, and on our test molecules r²SCAN's 2p shifts of Al, Si, P and S were on average 6 to 7% larger than all-electron PySCF's, by up to 0.6 eV, and some metals' were off by as large a share or more. A small shift whose initial- and final-state parts nearly cancel can be off by a larger one. A member with unlike atoms of an element gives the sort that its note names. Unless the quantity names an element, that atom can be of another element from one member to the next, as the one that binds comes first. Outside metals each face has its own zero, its vacuum level, so a change of binding energy between faces includes that of their potentials, and spectra wouldn't show it as it stands. Members can differ in their site and coverage, and their own records have the known errors."], "members": [{"member": "Mg", "note": "1s of surface O bonded to Si, and to Mg of the species; its sort is unchecked against measurements", "r²SCAN": -1.82, "HSE06": -1.85, "PBEsol": -1.71}, {"member": "Mn", "note": "1s of surface O bonded to Si, and to Mn of the species; its sort is unchecked against measurements", "r²SCAN": -1.77, "HSE06": -1.79, "PBEsol": -1.63}, {"member": "Ni", "note": "1s of surface O bonded to Si, and to Ni of the species; its sort is unchecked against measurements", "r²SCAN": -1.29, "HSE06": -1.25, "PBEsol": -1.19}, {"member": "Ru", "note": "1s of surface O bonded to Si, and to Ru of the species; its sort is unchecked against measurements", "r²SCAN": -2.16, "HSE06": -2.2, "PBEsol": -1.97}], "agreement": {"margin": 0.1, "all methods": {"on_each_member's_sign": {"agree": 4, "disagree": 0}, "on_each_pair's_order": {"agree": 5, "disagree": 0, "too_close_to_tell": 1}}, "HSE06 against r²SCAN": {"on_each_member's_sign": {"agree": 4, "disagree": 0}, "on_each_pair's_order": {"agree": 5, "disagree": 0, "too_close_to_tell": 1}, "mean_difference": -0.0125, "mean_absolute_difference_as_percent_of_the_mean_size": 1.8, "mean_absolute_difference_in_changes_between_members_as_percent_of_their_mean_size": 9.4}, "PBEsol against r²SCAN": {"on_each_member's_sign": {"agree": 4, "disagree": 0}, "on_each_pair's_order": {"agree": 5, "disagree": 0, "too_close_to_tell": 1}, "mean_difference": 0.135, "mean_absolute_difference_as_percent_of_the_mean_size": 7.7, "mean_absolute_difference_in_changes_between_members_as_percent_of_their_mean_size": 11.3}}}]}